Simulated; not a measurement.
{"formula": "Sr3Al2Bi4", "space_group": "C2/c", "property": "surface energy and band edges", "of": {"face": "(1 1 0)", "termination": "Bi, with Al at 0.16 Å beneath it as cut"}, "method": {"name": "r²SCAN+rVV10 on a slab, with HSE06 for the band edges that are marked so", "program": "dft", "known_error": "In our tests on ten faces, ionisation energies were on average 0.4 eV off in HSE06 and 0.8 in r²SCAN, and up to 1.1 and 1.7 too low (MgO), and seven faces' affinities 0.3 and 0.4 eV off on average, and up to 0.9 and 1.2; the surface energy is untested."}, "notes": ["The cut breaks 8.8 Sr–Bi (3.29 to 3.38 Å) and 2.9 Al–Bi (2.82 Å) bonds per nm², besides 2.9 Sr–Al (3.83 Å) contacts, for the two new faces together.", "The slab is bare and stoichiometric. A learned potential (PET-OMat) chose its cut and starting positions, from which r²SCAN+rVV10 relaxed it, with its middle held. A reconstruction may have been missed.", "The remaining notes are on the crystal's structure and ground state.", "The ground state's two gaps alone don't show whether spin–orbit coupling has inverted the bands.", "Without spin–orbit coupling, the gap in r²SCAN+rVV10 of a compound of Pb, Bi or Po can be far wider than the real one, as it is in PbTe and Bi₂Te₃.", "With spin–orbit coupling a gap in r²SCAN+rVV10 is usually too narrow, unless the bands are inverted, so it needn't be nearer the real one than the gap without."], "caution": "Some of these results are doubtful; see the notes after them.", "values": {"surface_energy_J_per_m2": 0.6, "ionisation_energy_eV": 3.38, "electron_affinity_eV": 2.85, "ionisation_energy_hse06_eV": 3.4, "electron_affinity_hse06_eV": 2.78, "gap_at_face_eV": 0.53, "tensile_surface_stress_averaged_over_directions_N_per_m": 0.7, "outer_atoms_move_out_from_slab_middle_A": {"Bi": 0.23}}, "structure": {"cell": {"a": 14.705, "b": 11.455, "c": 7.319, "beta": 91.61}, "sites": [["Sr", "4e", 0, 0.1002, 0.25], ["Sr", "8f", 0.1235, 0.375, 0.9766], ["Al", "8f", 0.2059, 0.1229, 0.5804], ["Bi", "8f", 0.1111, 0.3278, 0.4783], ["Bi", "8f", 0.1542, 0.0889, 0.9329]], "relaxed_in": "r²SCAN+rVV10", "starting_structure": "a calculated one from the Alexandria database", "slab": {"atoms": 54, "thickness_A": 27.1, "surface_cell": {"a": 7.32, "b": 9.32, "gamma": 88.7}}}, "ground_state": {"method": "r²SCAN+rVV10", "program": "dft", "energy_above_hull_meV_per_atom": 13, "magnetic_order": "none"}, "notes_on_the_results": {"notes": ["The values leave out spin–orbit coupling, which takes the crystal's gap from 0.53 to 0.12 eV, and can move both band edges. If it inverts the bands, the real face may have states that cross the gap.", "Another cut of this face gives 0.65 J/m²."]}, "run_times": {"this_property": ["The learned potential PET-OMat, first guess at the structure, which DFT may not use (18 atoms): 9 s on 4 vCPUs (AMD EPYC).", "The learned potential PET-OMat, screening and relaxations of candidate slabs, 3 runs (at most 128 atoms): from 95 s (1 face) to 9.2 min (13 faces) on 16 vCPUs (AMD EPYC), summing to 13 min.", "r²SCAN+rVV10 relaxation in a fixed cell, 10 runs (cell with vacuum): from 35 s (36 atoms, 12 k-points, 4 steps) to 4.7 min (108 atoms, 4 k-points, 9 steps) on 16 vCPUs (Intel Xeon), summing to 17 min.", "r²SCAN+rVV10 single point, 18 runs: from 12 s (18 atoms, 4×4×4 k-mesh) to 2.7 min (108 atoms, 6 k-points, cell with vacuum) on 16 vCPUs, summing to 17 min.", "r²SCAN+rVV10 single point with band energies, 7 runs: from 9 s (18 atoms, 36 k-points, bands at 1 k-point) to 5.1 min (108 atoms, 6 k-points, bands at 12 k-points, cell with vacuum) on 16 vCPUs (Intel Xeon), summing to 15 min.", "HSE06 single point with band energies (18 atoms, 36 k-points, bands at 1 k-point): 30 s on 32 vCPUs (Intel Xeon).", "HSE06 single point, 5 runs (cell with vacuum): from 2.5 min to 6.1 min (both of those: 36 atoms, 6 k-points) on 16 vCPUs (Intel Xeon), summing to 19 min.", "Together these used 22 vCPU-hours.", "These runs were for 5 cuts of its faces together."]}}